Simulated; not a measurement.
{"formula": "Na3WO4Cl", "space_group": "P4/nmm", "property": "spin–orbit splittings at the band edges", "method": {"name": "r²SCAN with spin–orbit coupling", "program": "dft", "known_error": "In our tests on 11 semiconductors with no atom heavier than tellurium, r²SCAN's split-off energies were typically 5% under the measured ones (in Carrier and Wei, arXiv:cond-mat/0403409), while its gaps are usually too narrow, and its spin splittings have had only one test against measurement (Sakano et al., arXiv:1205.3005)."}, "notes": ["The bands, and so the gap, were made self-consistent with spin–orbit coupling, with no atom moved.", "The crystal has an inversion, which with time reversal keeps every level twofold, so no band's spins are split.", "The remaining notes are on the crystal's structure and ground state.", "In a wide-gap oxide of Ti, V, Nb, Ta, Mo or W, the gap in r²SCAN is typically 0 to 15% below the measured edge of absorption, by our tests."], "structure": {"origin_choice": 2, "cell": {"a": 7.466, "c": 5.31}, "sites": [["Na", "2c", 0.25, 0.25, 0.3536], ["Na", "4d", 0, 0, 0], ["W", "2b", 0.75, 0.25, 0.5], ["O", "8i", 0.25, 0.5593, 0.298], ["Cl", "2c", 0.25, 0.25, 0.8386]], "relaxed_in": "r²SCAN", "starting_structure": "a measured one from the Crystallography Open Database"}, "values": {"r²SCAN_gap_without_the_coupling_eV": 5.29, "r²SCAN_gap_with_the_coupling_eV": 5.28, "valence_top_at": "Z", "conduction_bottom_at": "Γ", "valence_spin_splitting_meV": 0, "valence_spin_splitting_coefficient_α_eV_Å": 0, "conduction_spin_splitting_meV": 0, "conduction_spin_splitting_coefficient_α_eV_Å": 0}, "ground_state": {"method": "r²SCAN", "program": "dft", "energy_above_hull_meV_per_atom": 3, "magnetic_order": "none"}, "notes_on_the_results": {"notes": ["Without the coupling, neither edge is a threefold level that lies clear of the other bands, so no split-off energy is given."]}, "run_times": {"this_property": ["r²SCAN+SOC single point with band energies (18 atoms, 45 k-points, with a search for the band edges over many further k-points): 10 s on 16 vCPUs (AMD EPYC)."]}}